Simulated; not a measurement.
{"formula": "W2O3(PO4)2", "space_group": "Pnma", "property": "point defect", "of": {"defect": "N on O's site", "site": ["O", "4c", 0.4881, 0.25, 0.1097]}, "method": {"name": "HSE06 supercell at one k-point, with the atoms held where r²SCAN left them after a search in PBEsol, and corrected for its size", "program": "VASP 6.6.1, with our DFT code for the band gap and the permittivities, and pydefect 0.10.1 for the correction", "known_error": "Only two deep acceptors' levels were checked, which were 0.06 and 0.13 eV deeper than measured."}, "notes": ["Only the nearest neighbours are listed, so longer bonds may be left out.", "The remaining notes are on the crystal's structure and ground state.", "The gap in r²SCAN is typically 20 to 30% too narrow, by our tests."], "caution": "Some of these results are doubtful; see the notes after them.", "values": {"host_band_gap_eV": 3.96, "stable_charges": [3, 2, 1, -1], "transition_levels": [{"charges": "+3/+2", "above_valence_band_eV": 0.82, "below_conduction_band_eV": 3.14}, {"charges": "+2/+1", "above_valence_band_eV": 1.95, "below_conduction_band_eV": 2.01}, {"charges": "+1/-1", "above_valence_band_eV": 2.19, "below_conduction_band_eV": 1.77}]}, "structure": {"cell": {"a": 15.841, "b": 6.256, "c": 8.019}, "sites": [["W", "4c", 0.0606, 0.25, 0.2356], ["W", "4c", 0.1975, 0.25, 0.597], ["P", "4c", 0.2449, 0.25, 0.003], ["P", "4c", 0.4153, 0.25, 0.5915], ["O", "4c", 0.1043, 0.25, 0.6985], ["O", "4c", 0.1525, 0.25, 0.0399], ["O", "4c", 0.157, 0.25, 0.376], ["O", "4c", 0.2617, 0.25, 0.8148], ["O", "4c", 0.3278, 0.25, 0.5176], ["O", "4c", 0.4813, 0.25, 0.453], ["O", "4c", 0.4881, 0.25, 0.1097], ["O", "8d", 0.0683, 0.5556, 0.206], ["O", "8d", 0.2095, 0.556, 0.5818]], "relaxed_in": "r²SCAN", "starting_structure": "a calculated one from the Materials Project"}, "ground_state": {"method": "r²SCAN", "program": "our DFT code", "energy_above_hull_meV_per_atom": 0, "magnetic_order": "none"}, "notes_on_the_results": {"notes": ["Charges from +3 to −1 were calculated, in a supercell of 120 atoms whose images lie 10.2 Å apart. There, at one mean-value k-point, away from Γ, VASP relaxed 20 defect structures with PBEsol, and then, with r²SCAN, the best at each charge that the defect held. A relaxation stops, often at its first step in the second functional, once it is predicted to gain under 4 meV more in the first or 8 meV in the second, and that gain is counted. One that runs out of steps may have up to 50 meV left. The size correction (after Kumagai and Oba) uses a static permittivity of 11.0 to 12.2 by axis. Of three sites it is on the one that is lowest at a charge of −1, by 0.06 and 0.25 eV in PBEsol. Its other charges were started only there, and on another site its levels may differ. Of the nine sites that O has, only three were calculated.", "VASP then ran HSE06 on five of the defect's structures and on the perfect cell, with the atoms held. Those are the states that were stable in r²SCAN or might become so, and the hybrid hasn't tested any other charge. The valence-band top is the perfect cell's highest level, moved by r²SCAN's step from its k-point to the true top, and the gap of 4.0 eV is HSE06's by our DFT code. These values leave out spin–orbit coupling, which hardly changes the ground state's gap.", "As the Fermi level rises through the gap, the defect's charge goes from +3 to +2, then +1, then −1. (+3/+2) lies 0.82 eV above the valence-band top and 3.14 eV below the conduction-band bottom. (+2/+1) lies 1.95 eV above the valence-band top and 2.01 eV below the conduction-band bottom. (+1/−1) lies 2.19 eV above the valence-band top and 1.77 eV below the conduction-band bottom. It takes more than one electron at once (negative U), and there the charge 0 lies 0.25 eV higher.", "Counting from the valence-band top, the study from r²SCAN's energies, in the same gap, has (+3/+2) at 0.82 eV; (+2/+1) at 2.02 eV; (+1/−1) at 2.15 eV.", "At a charge of −1, it has 1 W at 1.68 Å, where O had 1 W at 1.69 Å. At a charge of +1, it has 1 O at 1.43 Å and 1 W at 1.81 Å, where O had 1 W at 1.69 Å, and lies 1.0 Å off the site. At a charge of +2, with one unpaired electron and 80% of the atoms' spin on one N and one O, it has 1 O at 1.34 Å, where O had 1 W at 1.69 Å (of which 1 W is now 1.94 Å away), and lies 1.0 Å off the site. At a charge of +3, it has 1 O at 1.24 Å, where O had 1 W at 1.69 Å (of which 1 W is now 2.07 Å away), and lies 1.0 Å off the site.", "At a charge of +3, HSE06 leaves a force of 1.1 eV/Å, net of any in the perfect cell, on an atom, so that state might gain up to some tenths of an eV by relaxing.", "In the study in r²SCAN, the last hole at a charge of +3 is bound hardly more deeply, if at all, than one that traps itself in the perfect crystal, which gains 0.81 eV with its self-interaction avoided. So it may belong or pass to the host, and that charge may not be stable. In such a compound of W, HSE06's gap may be too wide as well as too narrow, and the levels' depths err with it."]}, "run_times": {"this_property": ["Our DFT code, r²SCAN single point (60 atoms, 12 k-points): 30 s on 4 vCPUs (AMD EPYC).", "Our DFT code, HSE06 single point with band energies (60 atoms, 8 k-points, bands at 2 k-points): 3.2 min on 32 vCPUs (AMD EPYC).", "Our DFT code, r²SCAN single point with band energies (60 atoms, 30 k-points, bands at 4 k-points): 20 s on 16 vCPUs (AMD EPYC).", "Our DFT code, r²SCAN DFPT Γ-point phonons, permittivity and Born charges with their ground state (60 atoms, 12 k-points, further k-points of its own for the field's response): 6.3 min on 16 vCPUs (AMD EPYC).", "pydefect, finite-size charge corrections, 25 runs: 2 to 4 s each on 4 vCPUs, summing to 64 s.", "Its runs, timed or not, include those on the perfect crystal, and the semilocal search for the defect's structures."]}}